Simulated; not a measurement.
{"formula": "Al6C3N2", "space_group": "R-3m", "property": "point defect", "of": {"defect": "Si on Al's site", "site": ["Al", "6c", 0, 0, 0.1893]}, "method": {"name": "r²SCAN supercell at one k-point, searched from several starting structures in PBEsol, corrected for its size, and set against HSE06's band edges", "program": "VASP 6.6.1, with our DFT code for the band edges and the permittivity, and pydefect 0.10.1 for the correction", "known_error": "Twenty donors' levels were 0.15 eV from measured ones on average, but the seven deeper than 0.1 eV were 0.4 off and the worst 1.4; formation energies were 0.5 eV off for Schottky and Frenkel pairs, nearly all in halides, and a like calculation of neutral oxygen vacancies was 0.8 eV off; those tests had no host whose gap r²SCAN closes."}, "caution": "Some of these results are doubtful; see the notes after them.", "values": {"host_band_gap_eV": 0.41, "stable_charges": [1, 0], "further_charges_may_be_stable": true, "transition_levels": [{"charges": "+1/0", "above_valence_band_eV": null, "below_conduction_band_eV": null}], "formation_energy_with_fermi_level_at_valence_band_top_eV": {"+1": -1.32, "0": null}, "formation_energy_with_fermi_level_in_mid_gap_eV": -1.11, "growth_for_these_energies": {"favours_the_defect": "most", "chemical_potentials_from_elements_at_0_K_eV": {"Si": -0.09, "Al": 0.0}, "in_equilibrium_with": ["the phases into which the crystal would decompose, in its place", "elemental Al", "solid AlN from the Materials Project", "solid SiC from the Materials Project"]}}, "structure": {"cell": {"a": 3.257, "c": 40.257}, "sites": [["Al", "6c", 0, 0, 0.0873], ["Al", "6c", 0, 0, 0.1893], ["Al", "6c", 0, 0, 0.3087], ["C", "3a", 0, 0, 0], ["C", "6c", 0, 0, 0.1349], ["N", "6c", 0, 0, 0.2636]], "relaxed_in": "r²SCAN", "starting_structure": "a measured one from the Crystallography Open Database"}, "ground_state": {"method": "r²SCAN", "program": "our DFT code", "energy_above_hull_meV_per_atom": 101, "magnetic_order": "none"}, "notes_on_the_results": {"notes": ["Its formation energy is below zero at every Fermi level, so either the crystal takes up this defect in bulk, or a competing phase that would limit it isn't listed.", "Charges from +1 to −1 were calculated, in a supercell of 99 atoms whose images lie 9.8 Å apart. There, at one mean-value k-point, away from Γ, VASP relaxed eleven defect structures with PBEsol, and then, with r²SCAN, the best at each charge that the defect held. A relaxation stops, often at its first step in the second functional, once it is predicted to gain under 4 meV more in the first or 8 meV in the second, and that gain is counted. One that runs out of steps may have up to 50 meV left. The size correction (after Kumagai and Oba) uses a static permittivity of 12.2 to 13.2 by axis, from our DFT code's perturbation theory with r²SCAN. That functional gives this crystal next to no gap, so the permittivity is a rough one, from a coarse k-mesh that avoids the points of high symmetry, and with the response to a field in HSE06. Of three sites it is on the one that is lowest at a charge of +1, by 2.02 and 3.23 eV in PBEsol. Its other charges were started only there, and on another site its levels may differ.", "Aligned by the mean electrostatic potential, HSE06's valence-band top lies 0.47 eV below r²SCAN's, and its conduction-band bottom 0.08 eV below r²SCAN's, whose gap is 0.02 eV with the supercell's settings. Since its bands meet or nearly do, r²SCAN's edges needn't be the same states as HSE06's, so whatever rests on them is rough. Unless it is said below, a deep level stays put while those edges move, so its depth changes by that edge's shift.", "The level (+1/0) isn't settled: at a charge of 0, not every starting structure settled in the search for a distortion that traps its electron. It isn't known whether the defect can turn negative.", "At a charge of +1, it has 4 C at 1.83 to 2.04 Å, where Al had 4 C at 1.92 to 2.19 Å.", "These energies put the crystal 101 meV per atom above its competing phases of other formulas, so it is taken as level with them, which narrows the chemical potentials' range or fixes them.", "At a charge of −1 the extra electrons spread widely from each of the search's usual starting structures that settled in PBEsol, whose conduction band lies too low. So four distorted starting structures were relaxed again at a k-point where that band lies 0.40 eV higher. The lowest structure that kept those electrons localised was relaxed in r²SCAN at the usual k-point, and kept them there too.", "These further numbers aren't settled. With a calculated band mass of 0.43 free-electron masses, a hydrogen-like model would bind the electron at a charge of 0 by roughly 0.035 eV.", "These numbers aren't settled, and are only for information. With the Fermi level at the valence-band top, the formation energy came out at −0.95 eV or less at a charge of 0. A bound isn't a run's energy, but that of the next charge with a weakly bound carrier added.", "With the Fermi level at the valence-band top, the formation energy is 0.48 eV at a charge of −1. By these runs that charge is never stable, and in a larger cell the defect may not keep it.", "N₂ is taken as no richer than at 1000 K and 1 bar, and all else is at 0 K. No growth is in equilibrium with so unstable a crystal. Its own atoms' chemical potentials are on average 0.10 eV higher than those that are used, and one element's may be several times that, which would shift the formation energies, but not the levels.", "With so narrow a gap in r²SCAN the bands are far from parabolic, so the band mass is rough, and so is a shallow level's depth. Only the nearest neighbours are listed, so longer bonds may be left out.", "The remaining notes are on the crystal's structure and ground state.", "The ground state's bands, in r²SCAN, touch or overlap only slightly, and that functional can close a real gap."]}, "run_times": {"this_property": ["Our DFT code, r²SCAN single point (11 atoms, 100 k-points): 5 s on 4 vCPUs (AMD EPYC).", "Our DFT code, HSE06 single point (11 atoms, 128 k-points): 14 s on 16 vCPUs (AMD EPYC).", "Our DFT code, r²SCAN single point with band energies (11 atoms, 196 k-points, bands at 4 k-points): 6 s on 4 vCPUs (AMD EPYC).", "Our DFT code, r²SCAN DFPT permittivity and Born charges with their ground state (11 atoms, 100 k-points): 41 s on 16 vCPUs (AMD EPYC).", "Our DFT code, HSE06 DFPT permittivity and Born charges with their ground state (11 atoms, 100 k-points): 31 min on 16 vCPUs (AMD EPYC).", "Our DFT code, r²SCAN DFPT Γ-point phonons with their ground state (11 atoms, 100 k-points): 2.1 min on 16 vCPUs (AMD EPYC).", "pydefect, finite-size charge corrections, 11 runs: 2 to 3 s each on 4 vCPUs (AMD EPYC), summing to 27 s.", "Its runs, timed or not, include those on the perfect crystal, and any on an element, but not those behind its hull of competing phases."]}}